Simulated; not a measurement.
{"fragment": "AlCl3", "formula": "AlCl3", "face": "θ-CuAl₂(101)", "about": "Part of a network of reactions for the thermal atomic layer deposition of CuAl2 on itself. The slab was cut from the crystal at rev-vdW-DF2's lattice (a = 6.044, c = 4.870 Å), and is 6.3 Å thick, with its lowest 42% of atoms held and Al and Cu outermost. In rev-vdW-DF2 its surface energy is 20% above that of the lowest face that was tried, (001), at chemical potentials midway between those of the film's equilibria with its two neighbouring solids. In rev-vdW-DF2's tests of this slab with Cl, CO and an adatom, a finer k-mesh than the energies' moved an energy of adsorption by up to 0.03 eV (2.5%), a wider cell (where the site was the same) by 0.01 eV (1.1%), and more held layers by 0.11 eV (10.4%), where the percentages are of those energies' mean size. By rev-vdW-DF2's static energies this ending would take up more Al even at the film's Al-poor limit, so a lone fragment here binds to a face that would probably be partly covered. The film is taken to be this form of the crystal, though it may grow in another, or be amorphous.", "method": "Plane-wave PAW DFT. rev-vdW-DF2 made the structures and vibrations, from starts that learned potentials proposed, and r²SCAN+rVV10, optB88-vdW and RPBE are single points on those structures. optB88-vdW is close kin to rev-vdW-DF2, so their agreement shows little, and RPBE has no dispersion, so it binds large fragments too weakly. A star marks what is adsorbed. Each fragment is alone in its cell on a clean face, where a film that grows is crowded and rough. Energies are electronic, with no zero-point energy unless they say so. The slab is Al48Cu24, with its lowest 30 atoms held, in a cell of 1.41 nm² by 22.5 Å, with a dipole correction. Its k-mesh is 2×2 shifted for structures and 3×3 shifted for energies, which are extrapolated from a Gaussian smearing of 0.2 eV. Each energy had a search for lower electronic states. rev-vdW-DF2's also tested for a magnet, and the other methods have spin only where it found one. Free molecules and solids were relaxed in rev-vdW-DF2 too, in cells and meshes of their own, and each method has one cutoff for them and the slab. Atoms count as bonded within 1.22 times the sum of their covalent radii plus 0.1 Å, and hollows of different stacking aren't told apart. Wavenumbers are with the slab held still, so by the reduced mass the stretch of a bond to one of its atoms is too low, by up to about half where that atom is much the lighter.", "search": "The learned potential PET-MAD relaxed 112 starts, which were made by bringing the free molecule down onto the face, and as that could put its centre on the slab, 48 more that were docked. It then tried 64 changes to the lowest. Another learned potential relaxed 144 more starts. DFT relaxed 5 of the proposed structures.", "known_errors": ["Against 9 binding energies of H, O and small molecules on Ru, Rh and Ir, derived from measurements, the mean absolute error was 0.33 eV (29% of the mean size) in rev-vdW-DF2, 0.49 (43%) in r²SCAN+rVV10, 0.33 (29%) in optB88-vdW and 0.29 (25%) in RPBE. In rev-vdW-DF2, all of them were too strong. RPBE's error is mostly that of NH₃ and two alkanes, which it binds too weakly or not at all. In rev-vdW-DF2, 7 differences between them of over 0.2 eV (0.61 on average) were 25% off, and 100% had the right sign. So rev-vdW-DF2 missed our pass mark (0.2 eV and 25%, with differences under 50% off and 85% right in sign). Trends between faces are barely tested. No measured case had a halogen, a precursor or a large ligand, or was on Mo or a compound.", "In all 26 whole reactions that were checked against tabulated enthalpies (of metal halides, carbonyls and RuO₄), all four methods put the way from the gaseous precursor to the film too far uphill, by a mean 1.6 to 1.9 eV a molecule (47% to 57% of the mean size). Their spread doesn't show this error, and how it's shared among the steps is unknown.", "A random 75 early fragments were searched again, about three times as hard and from another seed. In rev-vdW-DF2 that found a state over 0.1 eV lower (3% of a mean formation energy) in 6 of them, by at most 0.8 eV. The larger ones among them had had about 50 to 65 starts on PET-MAD, where later ones have 112."], "adsorption_energy_eV": {"reaction": "AlCl3(g) → AlCl3*", "rev-vdW-DF2": -1.56, "r²SCAN+rVV10": -1.78, "optB88-vdW": -1.61, "RPBE": -0.78, "range": "1.00 eV, 70% of their mean size (0.22 eV without RPBE)", "signs": "agree"}, "formation_energy_eV": {"reaction": "Al(solid) + 3 HCl(g) → AlCl3* + 1.5 H2(g)", "rev-vdW-DF2": -4.56, "r²SCAN+rVV10": -4.9, "optB88-vdW": -4.9, "RPBE": -3.67, "range": "1.23 eV, 27% of their mean size (0.34 eV without RPBE)", "signs": "agree"}, "desorption": {"about": "Whole, by detailed balance with an ideal gas, assuming that every collision sticks with no barrier, on 15 sites a nm². It may react sooner. The adsorbate's atoms vibrate harmonically on a rigid slab, with imaginary modes and those under 50 cm⁻¹ raised to that, which understates the entropy of what is loosely bound.", "°C": [200, 300, 400], "rev-vdW-DF2_zero_point_change_on_adsorbing_eV": 0.01, "free_energy_of_adsorption_at_10_Pa_eV": {"rev-vdW-DF2": [-0.35, -0.11, 0.13], "r²SCAN+rVV10": [-0.56, -0.33, -0.09], "optB88-vdW": [-0.4, -0.16, 0.07], "RPBE": [0.43, 0.67, 0.91]}, "log10_rate_constant_per_s": {"rev-vdW-DF2": [0.1, 2.8, 4.7], "r²SCAN+rVV10": [-2.2, 0.9, 3.1], "optB88-vdW": [-0.4, 2.4, 4.3], "RPBE": [8.4, 9.7, 10.6], "range": [10.6, 8.8, 7.5], "range_without_RPBE": [2.3, 1.9, 1.6]}}, "in_rev-vdW-DF2": {"bonded": "Al to 1 Al and 1 Cu; Cl to 1 Al", "bonds_to_the_slab_Å": {"Al1–Cu(s)": [2.38], "Al1–Al(s)": [3.04], "Cl4–Al(s)": [2.29]}, "own_bonds_Å": {"Al1–Cl2": 2.13, "Al1–Cl3": 2.14, "Al1–Cl4": 2.42}, "bader_charge_e": -0.32, "bader_charges_e": {"Al1": 2.16, "Cl2": -0.81, "Cl3": -0.82, "Cl4": -0.85}, "work_function_eV": {"clean": 4.6, "with_it": 5.21}, "d_band_centre_of_the_bonded_atoms_when_clean_eV": -3.3, "largest_move_of_a_slab_atom_Å": 0.11, "wavenumbers_cm-1": "15 33 42 67 85 115 129 164 215 282 432 513", "poses_and_their_eV_above_it_on_the_structures_mesh": [["Al to 1 Al and 1 Cu; Cl to 1 Al", 0.0], ["Al to 1 Al and 1 Cu; Cl to 1 Al (×2)", 0.09]], "structure_Å": "Al1 0.00 0.00 1.98; Cl2 -1.65 -0.80 3.07; Cl3 1.03 1.66 2.87; Cl4 1.66 -1.75 2.17; Cu(s) -0.30 0.00 -0.39; Al(s) 1.34 -1.77 -0.09"}, "run_times": ["a search for a fragment's poses with the learned potential PET-MAD (76 atoms): 786 s on 16 vCPUs (Intel Xeon).", "relaxations with a learned potential, and not DFT (76 atoms): 29 s on one shared H100.", "rev-vdW-DF2 relaxation of a slab, 6 runs (72 to 76 atoms): 53 to 282 s each on 16 vCPUs (AMD EPYC, Intel Xeon).", "rev-vdW-DF2 single point on a slab, with a search for lower electronic states, 4 runs (72 to 76 atoms): 18 to 339 s each on 16 vCPUs (AMD EPYC, Intel Xeon).", "r²SCAN+rVV10 single point on a slab, with a search for lower electronic states, 2 runs (72 to 76 atoms): 95 to 152 s each on 16 vCPUs (AMD EPYC, Intel Xeon).", "optB88-vdW single point on a slab, with a search for lower electronic states, 2 runs (72 to 76 atoms): 28 to 43 s each on 16 vCPUs (AMD EPYC).", "RPBE single point on a slab, with a search for lower electronic states, 2 runs (72 to 76 atoms): 21 to 76 s each on 16 vCPUs (AMD EPYC, Intel Xeon).", "rev-vdW-DF2 force constants of an adsorbate by finite differences in the DFT code (76 atoms): 558 s on 16 vCPUs (Intel Xeon)."]}